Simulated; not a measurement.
{"material": "amorphous Nb₇₀Si₂₂Ta₈ oxide", "nominal_atomic_percent": {"Nb": 20.65, "O": 70.5, "Si": 6.49, "Ta": 2.36}, "how_its_cells_were_made": "The learned potential PET-MAD-S 1.6 cooled 6 melts of about 100 atoms (starting temperature 3400 to 4000 K) at 75 to 89 K/ps, with its pressure corrected to DFT's, to 45% of their starting temperature, and then to 300 K in a few ps. VASP, in r²SCAN+rVV10 without spin, then relaxed each glass's atoms and volume at 0 K. Springs kept the hot anions from pairing. So fast a quench leaves more disorder than a real glass has, and the composition may really crystallise or unmix.", "cells": 6, "density": {"method": "The volume that VASP's r²SCAN+rVV10 gave after the learned potential's quench.", "known_error": "It was 4% from the measured density (root mean square) in 45 oxide glasses and dense films.", "caution": "Some of these results are doubtful; see the notes after them.", "g_per_cm3": 4.13, "notes_on_the_results": {"caution": ["In cell 6, 8.1% of the volume lies over 2.2 Å from any atom, where another cell of this glass has 1%. Such holes can put the density, the conductivity and the dielectric constants far under a dense film's."]}}, "thermal_conductivity": {"method": "Calculated by the harmonic theory of Allen and Feldman, in r²SCAN+rVV10 without spin, by our plane-wave PAW DFT code. That relaxed each cell's atoms again at its volume, to 0.003 eV/Å, and found its force constants by perturbation theory, at 500 eV and Γ. They were interpolated to 4×4×4 wavevectors, with the long-ranged forces of the Born charges. A mode's diffusivity sums its couplings to the others by the heat flux, and we gave that sum's delta function a Gaussian's standard deviation of 1.1 to 1.2 meV, which is four spacings of the lower half of the modes. The modes have Bose–Einstein statistics, and the structure is frozen at every temperature. Anharmonicity, the long free paths of sound waves, any electrons' heat and a film's interfaces are left out.", "known_error": "It usually reads low, and it failed its check on films. For about 55 bulk oxide glasses at room temperature, it gave a median 0.8 of the measured value, and 0.65 to 1.1 for eight in ten. About a quarter of those were measured as diffusivities, which we multiplied by our own heat capacities. For 19 oxide and nitride films the median was 0.8 too, but that range was 0.5 to 1.6, and it predicted the changes between one laboratory's films no better than assuming none. In–Zn and In–Ga–Zn oxides read 0.45 to 0.75, and no oxide of Hf or Zr could be checked. Other temperatures are nearly unchecked, and the cold values can be much lower still, as Si₃N₄'s was at 100 K.", "numerical_tests": "In tests on three to fourteen oxide cells each, other k-points, a higher cutoff or HSE06 moved the value at 300 K by under 2%. Twice the atoms moved Al₂O₃'s by 2%, and SiO₂'s by −1 ± 8%. VASP's force constants, with our own sum, agreed within 3% in two cells.", "cautions": ["Some of these results are doubtful; see the notes after them."], "at_300_k_w_per_m_k": 0.738, "its_standard_error_over_the_cells": 0.02, "by_cell_at_300_k_w_per_m_k": {"1": 0.761, "2": 0.725, "3": 0.709, "4": 0.823, "5": 0.744, "6": 0.664}, "thermal_diffusivity_at_300_k_mm2_per_s": 0.369, "by_temperature_w_per_m_k": {"100 K": 0.384, "150 K": 0.52, "200 K": 0.615, "250 K": 0.685, "300 K": 0.738, "400 K": 0.808, "500 K": 0.851, "600 K": 0.878}, "notes_on_the_results": {"cautions": ["In cells 2 and 5, some interpolated modes away from Γ are imaginary, and are left out."]}}, "minimum_thermal_conductivity": {"method": "Cahill and Pohl's formula, for comparison, with the speeds of sound from Voigt's averages of VASP's r²SCAN+rVV10 elastic constants. For those a learned potential proposed how the ions follow a strain.", "known_error": "For about 75 oxides and nitrides, the value at 300 K was a median 1.0 times the measured one, and 0.7 to 1.6 for eight in ten. Such cells' Young's moduli average about a fifth under the measured ones, so the speeds are probably a tenth low.", "longitudinal_and_transverse_speeds_km_per_s": [4.66, 2.67], "at_300_k_w_per_m_k": 0.85, "at_high_temperature_w_per_m_k": 0.93}, "thermodynamics": {"method": "Our harmonic sums over the same r²SCAN+rVV10 modes of our DFT code, at constant volume.", "known_error": "They weren't checked against measurements. They leave out anharmonicity, expansion, the glass transition and the configurational entropy.", "heat_capacity_j_per_g_k": {"100 K": 0.197, "150 K": 0.298, "200 K": 0.377, "250 K": 0.437, "300 K": 0.484, "400 K": 0.548, "500 K": 0.587, "600 K": 0.612}, "vibrational_entropy_at_300_k_j_per_k_and_mole_of_atoms": 18.4, "zero_point_energy_mev_per_atom": 78.3}, "vibrations": {"method": "Our sums over the same harmonic r²SCAN+rVV10 modes and Allen–Feldman diffusivities of our DFT code, with the cells pooled. A participation ratio is 1 where all atoms share a mode's energy equally.", "known_error": "They weren't checked against measurements. In four cells of various glasses, VASP's wavenumbers agreed within about 5 cm⁻¹ (root mean square). So small a cell describes the lowest band poorly, and overstates a localised mode's participation ratio.", "columns": ["per cent of the modes", "their mean diffusivity in mm²/s", "per cent of the conductivity at 300 K", "their mean participation ratio at Γ", "per cent of the infrared intensity at Γ, by the Born charges of every cell"], "by_wavenumber_per_cm": {"0 to 100": [8.4, 0.667, 21.3, 0.32, 0.8], "100 to 200": [15.9, 0.456, 26.6, 0.43, 4.5], "200 to 300": [17.4, 0.369, 21.8, 0.44, 11.1], "300 to 400": [14.5, 0.28, 12.4, 0.39, 11.0], "400 to 500": [11.1, 0.2, 5.9, 0.28, 10.4], "500 to 600": [7.6, 0.197, 3.3, 0.21, 14.8], "600 to 700": [7.4, 0.251, 3.4, 0.21, 18.0], "700 to 800": [4.7, 0.327, 2.2, 0.21, 11.8], "800 to 900": [4.4, 0.342, 1.7, 0.21, 7.6], "900 to 1000": [4.5, 0.258, 1.0, 0.16, 5.3], "1000 to 1100": [3.3, 0.197, 0.4, 0.1, 3.8], "1100 to 1200": [0.7, 0.042, 0.0, 0.02, 0.9]}}, "dielectric_response": {"method": "Perturbation theory in r²SCAN+rVV10 by our DFT code, on a shifted 2×2×2 mesh, with the ions' part from the harmonic modes at Γ. One soft mode can dominate that part in a cell, so these are medians over every cell.", "known_error": "These weren't themselves checked against measurements. In 356 oxide cells both constants were a median 2% above those of a method in VASP, whose static constant erred by about 25% against measured oxides. That one was 1.6 to 1.8 times too high for five of nine films with much La or Zr, and only 0.4 to 0.6 of the four highest measured constants, those of Nb₂O₅, SrTa₂O₆, LaLuO₃ and a bismuth borate.", "electronic_dielectric_constant": 3.94, "static_dielectric_constant": 19.6, "mean_born_charges_e": {"Nb": 6.12, "O": -2.38, "Si": 4.05, "Ta": 6.16}}, "run_times": ["r²SCAN+rVV10 relaxation, perturbation theory with a field and Allen–Feldman sums in our DFT code, 6 runs (98 to 102 atoms): 451 to 989 s each on 16 vCPUs (AMD EPYC)."]}